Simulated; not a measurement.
{"material": "Mg₂Cu on GaAs(110)", "family": "metallic compounds on III–V and II–VI semiconductors", "design": {"semiconductor": "GaAs", "face": "(110)", "contact": "Mg2Cu"}, "name": "Mg₂Cu on GaAs(110)", "semiconductor": "GaAs", "semiconductor_face": "(110)", "contact": "Mg2Cu", "contact_structure": "relaxed from COD 1525235", "contact_space_group": "Fddd", "spin": "none, so any magnetic order is left out", "terminating_element": null, "segregated_element": null, "method": "Periodic cells of alternating semiconductor and contact, each with two interfaces and its own orientation of the contact, which takes the strain. The learned potential PET-MAD chose each cell's endings and arrangement. Our DFT code then relaxed all but the semiconductor's middle in r²SCAN (PAW, 480 eV). A barrier joins r²SCAN's Fermi level to the bulk's HSE06 band edges through the electrostatic potential in that middle, with spin–orbit coupling in the valence edge. It and the interface energy are means of the cell's two interfaces. The interface energy is against the bulk semiconductor and the strained contact, whose strain energy is the learned potential's, at the chemical potentials given, which are in the middle of any range that is left free, and against the pure element for any added atoms. That with no reservoir has each cell at the potentials that favour it least, of those that the two crystals allow. A relaxation has settled once its forces are under 0.12 eV/Å and the next step promises under 0.03 eV, or once they are under 0.35 eV/Å and two steps have gained under 0.03 eV.", "check_against_measurements": {"summary": "This method failed its comparison with measurements on such contacts. Against 47 published barriers of cleanly laid contacts on III–V crystals, nearly all pure metals and two on an antimony-covered face, it was 0.30 eV off (root mean square), and 0.19 eV too low on average. The difference between two contacts on one crystal was 0.22 eV off, which is worse than the 0.17 eV of predicting none, though the difference between two semiconductors under one metal did beat that. These compounds, the ordered alloys and interface energies are unchecked. So these values are this method's, and aren't known to be a real contact's.", "properties": {}}, "notes": ["arsenic's chemical potential is against its layers as r²SCAN relaxed them, which lie much further apart than in grey arsenic", "every interface is clean and at 0 K; the search lets the outer 3 to 4 Å of each crystal mix, which for a reactive metal can take up most or all of the contact, as that may be only 11 Å thick", "the search is short and can miss the lowest arrangement, and the barriers have no image lowering or band bending", "the k-mesh is shifted to leave out the zone's centre, so states at a band's very edge aren't sampled; a negative barrier means that the Fermi level lies in the band, and its size is rough", "VASP supplied the band edges' small steps from the k-mesh to the true extrema, and the spin–orbit shift"], "caution": "Some of these results are doubtful; see the notes after them.", "electron_barrier_eV": 0.71, "hole_barrier_eV": 0.52, "hse06_band_gap_eV": 1.23, "interface_energy_J_per_m2": 0.34, "interface_energy_with_no_reservoir_J_per_m2": 0.44, "values_are": "means over the cells", "cells_without_a_result": 0, "barrier_standard_error_eV": 0.14, "barrier_standard_error_is": "from the 0.14 eV by which such a contact's cells usually scatter", "chemical_potentials_against_the_elements_eV": {"Ga": -0.45, "As": -0.45, "Mg": -0.07, "Cu": -0.15}, "cells": [{"contact_face": "(111)", "contact_strains_percent": [-0.4, -6.1], "area_angstrom2": 90.9, "formula": "As53Cu24Ga51Mg51", "electron_barrier_eV": 0.71, "hole_barrier_eV": 0.52, "interface_energy_J_per_m2": 0.34, "rough_electron_barriers_at_the_semiconductors_upper_and_lower_faces_from_the_field_in_its_middle_eV": [0.6, 0.82], "k_mesh": [4, 4, 1], "largest_force_eV_per_angstrom": 0.034, "relaxation_settled": true, "thickest_mixed_layer_angstrom": 2.9, "contact_atoms": 75, "contact_atoms_over_3.6_angstrom_from_the_semiconductors": 41, "structure_from_the_learned_potential": {"lattice_angstrom": [[8.019, 5.671, 0.0], [-8.019, 5.671, 0.0], [-7.127, -0.703, 40.339]], "species": ["Mg", "Mg", "Cu", "Cu", "Cu", "Cu", "Mg", "Mg", "Cu", "Cu", "Mg", "Mg", "Mg", "Ga", "Mg", "As", "Mg", "Mg", "As", "Ga", "Ga", "As", "Ga", "As", "As", "As", "Ga", "Mg", "Ga", "Ga", "Ga", "Ga", "As", "Ga", "As", "As", "As", "Ga", "As", "Ga", "As", "Ga", "As", "Ga", "As", "Ga", "As", "Ga", "As", "Ga", "As", "Ga", "As", "Ga", "As", "Ga", "As", "Ga", "As", "Ga", "As", "Ga", "As", "Ga", "As", "Ga", "As", "Ga", "As", "Ga", "As", "Ga", "As", "Ga", "As", "Ga", "As", "Ga", "As", "Ga", "As", "Ga", "As", "Ga", "As", "Ga", "As", "Ga", "As", "Ga", "As", "Ga", "As", "As", "As", "As", "As", "Ga", "Ga", "Ga", "Ga", "Ga", "Ga", "Ga", "Ga", "As", "As", "As", "As", "As", "Ga", "Ga", "Ga", "As", "As", "As", "Ga", "Mg", "Mg", "As", "Mg", "As", "Mg", "As", "Mg", "Mg", "Mg", "Mg", "Ga", "Cu", "Cu", "Mg", "Mg", "Cu", "Cu", "Cu", "Cu", "Mg", "Mg", "Cu", "Cu", "Mg", "Mg", "Mg", "Mg", "Mg", "Mg", "Mg", "Mg", "Mg", "Mg", "Mg", "Mg", "Cu", "Cu", "Mg", "Mg", "Cu", "Cu", "Cu", "Cu", "Mg", "Mg", "Cu", "Cu", "Mg", "Mg", "Mg", "Mg", "Mg", "Mg", "Mg", "Mg", "Mg", "Mg", "Mg", "Mg", "Cu", "Cu"], "cartesian_positions_angstrom": [[-3.595, 6.216, -14.771], [0.554, 8.926, -14.713], [6.248, 4.576, -14.511], [2.146, 1.794, -14.425], [0.215, 0.358, -14.424], [4.182, 3.153, -14.382], [1.828, 4.45, -14.385], [5.809, 7.302, -14.25], [-3.743, 3.765, -13.818], [0.461, 6.534, -13.519], [-1.449, 4.656, -13.271], [2.987, 7.243, -13.311], [-1.842, 7.976, -12.758], [4.569, 5.013, -12.792], [-5.665, 5.297, -12.712], [-0.432, 10.439, -12.392], [0.165, 2.011, -12.226], [3.033, 2.961, -11.953], [0.747, 4.598, -11.948], [0.922, 8.286, -11.916], [-3.575, 3.536, -11.519], [-2.142, 1.849, -10.272], [4.07, 5.774, -10.314], [-5.923, 7.029, -10.172], [-2.006, 7.098, -10.181], [2.006, 7.231, -9.949], [-3.917, 5.531, -10.014], [-0.177, 11.418, -9.933], [0.034, 5.742, -9.87], [2.082, 2.821, -8.073], [-2.039, 8.459, -8.076], [-2.026, 2.852, -8.012], [4.038, 4.329, -8.166], [2.0, 8.589, -7.929], [0.03, 4.205, -7.994], [-0.052, 9.881, -7.97], [-4.003, 4.275, -7.936], [-4.01, 5.671, -6.015], [2.005, 7.088, -6.015], [0.0, 0.0, -6.015], [-2.005, 7.088, -6.015], [0.0, 5.671, -6.015], [-2.005, 1.418, -6.015], [4.01, 5.671, -6.015], [2.005, 1.418, -6.015], [-2.005, 8.506, -4.01], [-4.01, 4.253, -4.01], [2.005, 2.835, -4.01], [0.0, 9.924, -4.01], [2.005, 8.506, -4.01], [0.0, 4.253, -4.01], [-2.005, 2.835, -4.01], [4.01, 4.253, -4.01], [-8.019, 5.671, -2.005], [-2.005, 7.088, -2.005], [4.01, 5.671, -2.005], [2.005, 1.418, -2.005], [-4.01, 5.671, -2.005], [2.005, 7.088, -2.005], [0.0, 5.671, -2.005], [6.015, 7.088, -2.005], [2.005, 2.835, 0.0], [0.0, 9.924, 0.0], [-2.005, 2.835, 0.0], [4.01, 4.253, 0.0], [-2.005, 8.506, 0.0], [-4.01, 4.253, 0.0], [2.005, 8.506, 0.0], [0.0, 4.253, 0.0], [4.01, 5.671, 2.005], [-6.015, 7.088, 2.005], [0.0, 5.671, 2.005], [-2.005, 1.418, 2.005], [0.0, 0.0, 2.005], [-2.005, 7.088, 2.005], [-4.01, 5.671, 2.005], [2.005, 7.088, 2.005], [-2.005, 2.835, 4.01], [4.01, 4.253, 4.01], [2.005, 8.506, 4.01], [0.0, 4.253, 4.01], [2.005, 2.835, 4.01], [0.0, 9.924, 4.01], [-2.005, 8.506, 4.01], [-4.01, 4.253, 4.01], [0.0, 5.671, 6.015], [-2.005, 1.418, 6.015], [-4.01, 5.671, 6.015], [2.005, 7.088, 6.015], [4.01, 5.671, 6.015], [-6.015, 7.088, 6.015], [0.0, 0.0, 6.015], [-2.005, 7.088, 6.015], [-4.01, 4.246, 7.997], [-0.014, 4.253, 8.033], [4.006, 4.25, 8.027], [0.009, 9.932, 8.032], [-1.995, 8.522, 7.996], [1.996, 2.85, 8.01], [1.998, 8.502, 8.018], [-2.008, 2.822, 8.035], [-3.985, 5.689, 9.966], [3.991, 5.654, 10.039], [-0.028, 5.645, 10.057], [0.006, 11.325, 10.057], [-1.992, 7.119, 10.005], [-6.015, 7.075, 10.014], [1.983, 7.052, 10.018], [6.012, 7.044, 10.05], [-3.932, 4.205, 11.882], [-1.961, 8.672, 11.896], [1.922, 2.84, 11.983], [1.989, 8.466, 11.993], [-0.09, 4.266, 12.102], [0.066, 10.058, 12.152], [3.97, 4.316, 12.144], [-2.037, 2.484, 12.242], [-2.134, 5.15, 13.63], [-5.371, 5.157, 13.773], [-1.809, 7.654, 14.108], [4.619, 5.956, 14.165], [2.337, 7.394, 14.207], [1.502, 4.77, 14.294], [1.463, 1.851, 14.368], [-0.163, 10.987, 14.73], [-4.124, 8.491, 14.781], [-1.573, 2.471, 14.976], [0.182, 7.099, 15.594], [-3.676, 4.221, 15.844], [1.865, 9.214, 15.852], [-2.684, 6.439, 16.074], [-1.681, 9.103, 16.501], [-5.463, 6.2, 16.617], [6.084, 6.058, 16.576], [2.051, 3.294, 16.613], [4.014, 4.739, 16.65], [0.135, 1.796, 16.777], [3.728, 7.381, 16.821], [-0.316, 4.543, 16.978], [-1.373, 6.87, 18.052], [2.683, 9.622, 18.081], [0.994, 7.731, 18.282], [-2.998, 4.924, 18.356], [-3.8, 8.08, 18.165], [0.242, 10.763, 18.042], [2.387, 5.13, 18.758], [-1.599, 2.269, 18.732], [1.26, 2.482, 19.155], [5.247, 5.327, 19.11], [-0.456, 5.241, 19.951], [3.559, 8.018, 19.924], [-1.175, 8.636, 20.05], [-5.192, 5.78, 20.049], [-2.74, 6.605, 20.286], [1.282, 9.407, 20.26], [-4.137, 8.698, 21.073], [-0.125, 11.52, 21.015], [-0.396, 2.852, 21.251], [3.616, 5.692, 21.27], [1.592, 4.311, 21.275], [5.605, 7.146, 21.26], [-2.693, 4.158, 21.519], [1.332, 7.012, 21.541], [-4.048, 6.283, 22.416], [-0.044, 9.157, 22.438], [-1.594, 7.093, 22.612], [-5.639, 4.274, 22.63], [1.652, 1.946, 22.654], [5.689, 4.824, 22.648], [-0.06, 4.666, 23.383], [3.928, 7.52, 23.405], [-1.267, 2.075, 23.769], [2.751, 4.902, 23.77], [-3.01, 4.746, 24.434], [0.932, 7.562, 24.454], [-3.785, 8.06, 24.28], [0.244, 10.936, 24.462], [-5.338, 6.05, 24.617], [-1.372, 8.922, 24.589]]}, "structure_relaxed_in_r2scan": {"lattice_angstrom": [[8.019, 5.671, 0.0], [-8.019, 5.671, 0.0], [-7.097, -0.674, 40.394]], "species": ["Mg", "Mg", "Cu", "Cu", "Cu", "Cu", "Mg", "Mg", "Cu", "Cu", "Mg", "Mg", "Mg", "Ga", "Mg", "As", "Mg", "Mg", "As", "Ga", "Ga", "As", "Ga", "As", "As", "As", "Ga", "Mg", "Ga", "Ga", "Ga", "Ga", "As", "Ga", "As", "As", "As", "Ga", "As", "Ga", "As", "Ga", "As", "Ga", "As", "Ga", "As", "Ga", "As", "Ga", "As", "Ga", "As", "Ga", "As", "Ga", "As", "Ga", "As", "Ga", "As", "Ga", "As", "Ga", "As", "Ga", "As", "Ga", "As", "Ga", "As", "Ga", "As", "Ga", "As", "Ga", "As", "Ga", "As", "Ga", "As", "Ga", "As", "Ga", "As", "Ga", "As", "Ga", "As", "Ga", "As", "Ga", "As", "As", "As", "As", "As", "Ga", "Ga", "Ga", "Ga", "Ga", "Ga", "Ga", "Ga", "As", "As", "As", "As", "As", "Ga", "Ga", "Ga", "As", "As", "As", "Ga", "Mg", "Mg", "As", "Mg", "As", "Mg", "As", "Mg", "Mg", "Mg", "Mg", "Ga", "Cu", "Cu", "Mg", "Mg", "Cu", "Cu", "Cu", "Cu", "Mg", "Mg", "Cu", "Cu", "Mg", "Mg", "Mg", "Mg", "Mg", "Mg", "Mg", "Mg", "Mg", "Mg", "Mg", "Mg", "Cu", "Cu", "Mg", "Mg", "Cu", "Cu", "Cu", "Cu", "Mg", "Mg", "Cu", "Cu", "Mg", "Mg", "Mg", "Mg", "Mg", "Mg", "Mg", "Mg", "Mg", "Mg", "Mg", "Mg", "Cu", "Cu"], "cartesian_positions_angstrom": [[-3.606, 6.185, -14.791], [0.551, 8.892, -14.699], [6.255, 4.558, -14.507], [2.141, 1.772, -14.41], [0.21, 0.337, -14.419], [4.176, 3.128, -14.376], [1.8, 4.431, -14.37], [5.801, 7.294, -14.27], [-3.74, 3.737, -13.814], [0.454, 6.533, -13.512], [-1.443, 4.645, -13.29], [2.98, 7.206, -13.354], [-1.818, 7.973, -12.726], [4.564, 4.998, -12.808], [-5.652, 5.311, -12.666], [-0.375, 10.406, -12.369], [0.147, 1.998, -12.2], [3.005, 2.986, -11.931], [0.713, 4.568, -11.93], [1.024, 8.327, -11.94], [-3.554, 3.54, -11.514], [-2.13, 1.842, -10.272], [4.069, 5.776, -10.319], [-5.918, 7.028, -10.153], [-2.018, 7.102, -10.156], [2.002, 7.233, -9.945], [-3.915, 5.523, -10.003], [-0.172, 11.411, -9.92], [0.026, 5.748, -9.889], [2.069, 2.824, -8.076], [-2.045, 8.463, -8.073], [-2.018, 2.85, -8.017], [4.028, 4.334, -8.162], [2.002, 8.588, -7.931], [0.025, 4.216, -7.992], [-0.053, 9.874, -7.952], [-4.001, 4.265, -7.926], [-4.01, 5.671, -6.015], [2.005, 7.088, -6.015], [0.0, 0.0, -6.015], [-2.005, 7.088, -6.015], [0.0, 5.671, -6.015], [-2.005, 1.418, -6.015], [4.01, 5.671, -6.015], [2.005, 1.418, -6.015], [-2.005, 8.506, -4.01], [-4.01, 4.253, -4.01], [2.005, 2.835, -4.01], [0.0, 9.924, -4.01], [2.005, 8.506, -4.01], [0.0, 4.253, -4.01], [-2.005, 2.835, -4.01], [4.01, 4.253, -4.01], [-8.019, 5.671, -2.005], [-2.005, 7.088, -2.005], [4.01, 5.671, -2.005], [2.005, 1.418, -2.005], [-4.01, 5.671, -2.005], [2.005, 7.088, -2.005], [0.0, 5.671, -2.005], [6.015, 7.088, -2.005], [2.005, 2.835, 0.0], [0.0, 9.924, 0.0], [-2.005, 2.835, 0.0], [4.01, 4.253, 0.0], [-2.005, 8.506, 0.0], [-4.01, 4.253, 0.0], [2.005, 8.506, 0.0], [0.0, 4.253, 0.0], [4.01, 5.671, 2.005], [-6.015, 7.088, 2.005], [0.0, 5.671, 2.005], [-2.005, 1.418, 2.005], [0.0, 0.0, 2.005], [-2.005, 7.088, 2.005], [-4.01, 5.671, 2.005], [2.005, 7.088, 2.005], [-2.005, 2.835, 4.01], [4.01, 4.253, 4.01], [2.005, 8.506, 4.01], [0.0, 4.253, 4.01], [2.005, 2.835, 4.01], [0.0, 9.924, 4.01], [-2.005, 8.506, 4.01], [-4.01, 4.253, 4.01], [0.0, 5.671, 6.015], [-2.005, 1.418, 6.015], [-4.01, 5.671, 6.015], [2.005, 7.088, 6.015], [4.01, 5.671, 6.015], [-6.015, 7.088, 6.015], [0.0, 0.0, 6.015], [-2.005, 7.088, 6.015], [-4.006, 4.248, 7.996], [-0.014, 4.254, 8.026], [4.009, 4.251, 8.016], [0.01, 9.936, 8.026], [-1.992, 8.524, 7.995], [2.0, 2.856, 8.004], [1.999, 8.512, 8.009], [-2.007, 2.82, 8.036], [-3.983, 5.69, 9.968], [3.993, 5.665, 10.019], [-0.02, 5.658, 10.042], [0.018, 11.332, 10.05], [-1.991, 7.119, 9.995], [-6.004, 7.085, 9.995], [1.988, 7.068, 9.996], [6.017, 7.05, 10.037], [-3.915, 4.208, 11.881], [-1.96, 8.669, 11.887], [1.939, 2.842, 11.97], [1.998, 8.462, 11.99], [-0.074, 4.265, 12.067], [0.074, 10.051, 12.127], [3.979, 4.321, 12.106], [-2.019, 2.5, 12.234], [-2.083, 5.16, 13.635], [-5.361, 5.156, 13.758], [-1.822, 7.684, 14.11], [4.606, 5.939, 14.163], [2.311, 7.353, 14.177], [1.488, 4.747, 14.306], [1.476, 1.818, 14.311], [-0.147, 10.973, 14.717], [-4.144, 8.488, 14.78], [-1.549, 2.445, 14.965], [0.16, 7.092, 15.559], [-3.692, 4.174, 15.832], [1.868, 9.196, 15.839], [-2.714, 6.385, 16.042], [-1.699, 9.082, 16.487], [-5.463, 6.184, 16.58], [6.095, 6.043, 16.574], [2.042, 3.291, 16.61], [4.006, 4.73, 16.634], [0.14, 1.778, 16.78], [3.732, 7.368, 16.807], [-0.336, 4.529, 16.959], [-1.385, 6.849, 18.029], [2.677, 9.61, 18.079], [0.989, 7.712, 18.256], [-3.007, 4.91, 18.348], [-3.811, 8.07, 18.16], [0.234, 10.742, 18.024], [2.391, 5.136, 18.78], [-1.603, 2.266, 18.728], [1.255, 2.495, 19.161], [5.249, 5.33, 19.1], [-0.468, 5.237, 19.936], [3.542, 8.018, 19.936], [-1.187, 8.631, 20.043], [-5.199, 5.775, 20.045], [-2.769, 6.608, 20.291], [1.25, 9.401, 20.248], [-4.14, 8.702, 21.084], [-0.126, 11.522, 21.022], [-0.386, 2.852, 21.274], [3.623, 5.698, 21.299], [1.58, 4.336, 21.3], [5.6, 7.166, 21.26], [-2.692, 4.166, 21.54], [1.325, 7.02, 21.55], [-4.047, 6.272, 22.442], [-0.048, 9.151, 22.477], [-1.602, 7.085, 22.624], [-5.648, 4.258, 22.641], [1.656, 1.957, 22.684], [5.702, 4.855, 22.684], [-0.063, 4.671, 23.405], [3.94, 7.521, 23.459], [-1.26, 2.081, 23.792], [2.747, 4.929, 23.789], [-3.002, 4.743, 24.493], [0.947, 7.555, 24.49], [-3.769, 8.089, 24.312], [0.255, 10.97, 24.517], [-5.321, 6.06, 24.631], [-1.351, 8.937, 24.612]]}}], "notes_on_the_results": {"notes": ["in its cell the two crystals have mixed, so the interface isn't abrupt: the barrier there is that of the mixed layer found, and not of the contact's own crystal and face, and the interface energy includes the heat of that reaction, as far as this thin cell and short search let it go", "the search could add or remove atoms at the chemical potentials given, as if from a reservoir, and the interface energy includes what that gained; had the two crystals been their only source, with pure elements left over, the same cells would give 0.44 J/m², or less if those elements reacted in turn", "the calculated gap is 0.2 to 0.4 eV narrower than the measured one"]}, "run_times": ["structure search with the learned potential PET-MAD (179 atoms): 750 s on 16 vCPUs (AMD EPYC).", "r²SCAN relaxation in our DFT code (179 atoms): 282 s on 16 vCPUs (AMD EPYC).", "r²SCAN single point in our DFT code (179 atoms): 630 s on 60 vCPUs (AMD EPYC)."]}